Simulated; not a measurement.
{"formula": "Cs2RbNiBr6", "space_group": "P-3m1", "property": "orbital make-up of the electronic states", "method": {"name": "r²SCAN+U+rVV10 (U = 2.4 eV on Ni), with Löwdin's projections of the states", "program": "our DFT code", "known_error": "In our tests on eleven compounds of Cr to Ni, VASP's U, which acts on other orbitals than our DFT code's, gave the d states 1 to 9 points more of the valence edge, in one made the lowest empty state another band's, and moved the d states' centre up by up to 0.4 eV and the anion's p down by up to 0.6 in the five where those were compared, while another choice of orbitals often changes a share by 10 to 60% of itself."}, "notes": ["Our DFT code projects the states on free atoms' orbitals, made orthogonal by Löwdin's method, and our own script averages over energy, so counts and shares are approximate.", "A shell's centre is the mean energy of the middle 80% of its filled states, over all its element's atoms, and its marks are the means around their 10% and 90% points. Its count includes its share of the bonds, so a formally empty shell has one too.", "Energies are from the Fermi level, and states are counted down to −12 eV, or −17 for Cs 5p, Rb 4p and Br 4p. A shell may have gaps between its marks, so its centre is a mean and needn't be a level. Weight in a distant band can pull a mark far out, and the centre too.", "The U lowers the filled states of the shell that it acts on and raises the empty ones, so these figures depend on its size.", "Densities of states are of both spins, and are converged to about 5%, except beside narrow peaks and in dips. Those at the Fermi level are averaged over about 0.1 eV, so beside a steep edge they take in its tail.", "The empty d shells of Cs and Rb aren't projected on, though those of Ca, Sr and Ba are. So the other atoms' figures take in part of that weight, and can read up to about a fifth higher than they would beside one of those three.", "The rest of the states lies in shells that aren't named, such as most elements' outer s, or in no orbital, as between the atoms. Most metals' empty p shells aren't projected on, so their neighbours' counts and shares take in part of that weight.", "These states are calculated without spin–orbit coupling, which would split Br 4p, Cs 5p and Rb 4p.", "The remaining notes are on the crystal's structure and ground state.", "r²SCAN+U+rVV10 can choose the wrong magnetic order, or give one to a crystal that really has none."], "caution": "The crystal's structure or ground state is in some doubt; see the notes after the results.", "structure": {"cell": {"a": 7.406, "c": 8.216}, "sites": [["Cs", "2d", "1/3", "2/3", 0.3324], ["Rb", "1a", 0, 0, 0], ["Ni", "1b", 0, 0, 0.5], ["Br", "6i", 0.1611, 0.8389, 0.6798]], "relaxed_in": "r²SCAN+U+rVV10 (U = 2.4 eV on Ni)", "starting_structure": "a calculated one from the Alexandria database"}, "values": {"filled_shells": {"Cs 5p": {"electrons_per_atom": 6.0, "centre_eV": -6.85, "lower_mark_eV": -6.9, "upper_mark_eV": -6.7}, "Rb 4p": {"electrons_per_atom": 6.0, "centre_eV": -9.62, "lower_mark_eV": -9.7, "upper_mark_eV": -9.5}, "Ni 3d": {"electrons_per_atom": 8.3, "centre_eV": -3.47, "lower_mark_eV": -4.9, "upper_mark_eV": -1.5}, "Br 4p": {"electrons_per_atom": 5.6, "centre_eV": -1.39, "lower_mark_eV": -3.1, "upper_mark_eV": -0.4}}, "states_at_the_fermi_level_per_eV_per_atom": 0.22, "mean_states_per_eV_per_atom_in_ranges_from_the_fermi_level": {"−1.5 to 0 eV": 1.43, "−0.3 to 0 eV": 0.4, "0 to 0.3 eV": 0.33, "0 to 1.5 eV": 0.066}, "shares_at_the_fermi_level_percent": {"Br 4p": 90, "Ni 3d": 9, "the rest": 1}, "states_at_the_fermi_level_per_eV_per_atom_of_its_element": {"Ni 3d": 0.19, "Br 4p": 0.34}}, "ground_state": {"method": "r²SCAN+U+rVV10", "program": "our DFT code", "energy_above_hull_meV_per_atom": 115, "magnetic_order": "ferromagnetic", "kind_of_order_is_decided_in_this_method": false}, "notes_on_the_results": {"notes": ["Within 1.5 eV of the Fermi level the density of states, per eV and atom and averaged over about 0.1 eV, is highest (2.28) at −1.20 eV. It stays above half of that from −1.78 to −0.33 eV, which reaches beyond those 1.5 eV. Within 1.5 eV of the Fermi level it is lowest (0.000) at +1.25 eV.", "The remaining notes are on the crystal's structure and ground state.", "The magnetic order is undecided, since the lowest states are too close to rank with confidence.", "The electrons with a U may settle in several states, and this is the lowest that a search found in this cell.", "The crystal comes out as a metal with its U, which suits insulators: a U favours moments, and an order of charges or orbitals that would open a gap can be missed."]}, "run_times": {"this_property": ["Our DFT code, r²SCAN+U+rVV10 single point with density of states (10 atoms, 180 k-points, 800-point k-mesh for the density of states, spin-polarised): 82 s on 16 vCPUs (Intel Xeon)."]}}